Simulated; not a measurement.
{"formula": "KZn2(BO3)Cl2", "space_group": "R32", "property": "point defect", "of": {"defect": "interstitial H"}, "method": {"name": "HSE06 supercell at one k-point, with the atoms held where r²SCAN left them after a search in PBEsol, and corrected for its size", "program": "VASP 6.6.1, with our DFT code for the band gap and the permittivities, and pydefect 0.10.1 for the correction", "known_error": "Hydrogen's levels were 0.09 eV from measured ones on average in eight semiconductors, though in wide gaps it came out deep where a shallow state is also seen."}, "notes": ["Charges from +1 to −1 were calculated, in a supercell of 54 atoms whose images lie 9.9 Å apart. There, at one mean-value k-point, away from Γ, VASP relaxed ten defect structures with PBEsol, and then, with r²SCAN, the best at each charge that the defect held. A relaxation stops, often at its first step in the second functional, once it is predicted to gain under 4 meV more in the first or 8 meV in the second, and that gain is counted. One that runs out of steps may have up to 50 meV left. The size correction (after Kumagai and Oba) uses a static permittivity of 4.6 to 5.6 by axis.", "Only its likeliest places were calculated, so a lower one may have been missed. Only the nearest neighbours are listed, so longer bonds may be left out.", "The remaining notes are on the crystal's structure and ground state.", "The gap in r²SCAN is typically 20 to 30% too narrow, by our tests."], "caution": "Some of these results are doubtful; see the notes after them.", "structure": {"cell": {"a": 4.948, "c": 26.383}, "sites": [["K", "3a", 0, 0, 0], ["Zn", "6c", 0, 0, 0.1944], ["B", "3b", 0, 0, 0.5], ["O", "9e", 0.2774, 0, 0.5], ["Cl", "6c", 0, 0, 0.2798]], "relaxed_in": "r²SCAN", "starting_structure": "a calculated one from the Materials Project"}, "values": {"host_band_gap_eV": 5.59, "stable_charges": [1, -1], "transition_levels": [{"charges": "+1/-1", "above_valence_band_eV": 3.84, "below_conduction_band_eV": 1.74}]}, "ground_state": {"method": "r²SCAN", "program": "our DFT code", "energy_above_hull_meV_per_atom": 0, "magnetic_order": "none"}, "notes_on_the_results": {"notes": ["VASP then ran HSE06 on three of the defect's structures and on the perfect cell, with the atoms held. Those are the states that were stable in r²SCAN or might become so, and the hybrid hasn't tested any other charge. The valence-band top is the perfect cell's highest level, moved by r²SCAN's step from its k-point to the true top, and the gap of 5.6 eV is HSE06's by our DFT code.", "As the Fermi level rises through the gap, the defect's charge goes from +1 to −1. (+1/−1) lies 3.84 eV above the valence-band top and 1.74 eV below the conduction-band bottom. It takes more than one electron at once (negative U), and there the charge 0 lies 0.80 eV higher.", "Counting from the valence-band top, the study from r²SCAN's energies, in the same gap, has (+1/−1) at 3.70 eV.", "At a charge of +1, it has 1 O at 0.98 Å. At a charge of −1, it has 1 B at 1.25 Å.", "HSE06 often makes so wide a gap too narrow, by a few tenths of an eV or, in the widest, by over 2 eV, so levels may lie further from one edge or both than is given, and one just inside the true gap may be missed."]}, "run_times": {"this_property": ["Our DFT code, r²SCAN single point (9 atoms, 50 k-points): 5 s on 4 vCPUs (AMD EPYC).", "Our DFT code, HSE06 single point with band energies (9 atoms, 32 k-points, bands at 1 k-point): 23 s on 16 vCPUs (AMD EPYC).", "Our DFT code, r²SCAN single point with band energies (9 atoms, 108 k-points, bands at 4 k-points): 5 s on 4 vCPUs (AMD EPYC).", "Our DFT code, r²SCAN DFPT Γ-point phonons, permittivity and Born charges with their ground state (9 atoms, 50 k-points, further k-points of its own for the field's response): 16 s on 16 vCPUs (AMD EPYC).", "pydefect, finite-size charge corrections, 12 runs: 2 to 3 s each on 4 vCPUs, summing to 29 s.", "Its runs, timed or not, include those on the perfect crystal, and the semilocal search for the defect's structures."]}}